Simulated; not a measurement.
{"formula": "Sr2UO2N2", "space_group": "I4/mmm", "property": "spin–orbit splittings at the band edges", "method": {"name": "r²SCAN with spin–orbit coupling", "program": "dft", "known_error": "In our tests on 11 semiconductors with no atom heavier than tellurium, r²SCAN's split-off energies were typically 5% under the measured ones (in Carrier and Wei, arXiv:cond-mat/0403409), while its gaps are usually too narrow, and its spin splittings have had only one test against measurement (Sakano et al., arXiv:1205.3005)."}, "notes": ["The bands, and so the gap, were made self-consistent with spin–orbit coupling, with no atom moved.", "The crystal has an inversion, which with time reversal keeps every level twofold, so no band's spins are split.", "Coordinates of k are in the reciprocal axes of the conventional cell.", "The remaining notes are on the crystal's structure and ground state.", "In our tests against measurement, r²SCAN bound U₂N₃ too strongly, by 0.12 to 0.15 eV per atom, though it had UN's formation energy right.", "The gap in r²SCAN is typically 20 to 30% too narrow, by our tests.", "With spin–orbit coupling a gap in r²SCAN is usually too narrow, so it needn't be nearer the real one than the gap without."], "values": {"r²SCAN_gap_without_the_coupling_eV": 1.27, "r²SCAN_gap_with_the_coupling_eV": 0.86, "valence_top_at": "zone-boundary point k = (0, 0, 1)", "conduction_bottom_at": "zone-boundary point k = (0.5, 0.5, 0)", "valence_spin_splitting_meV": 0, "valence_spin_splitting_coefficient_α_eV_Å": 0, "conduction_spin_splitting_meV": 0, "conduction_spin_splitting_coefficient_α_eV_Å": 0}, "structure": {"cell": {"a": 4.227, "c": 12.993}, "sites": [["Sr", "4e", 0, 0, 0.3535], ["U", "2a", 0, 0, 0], ["O", "4e", 0, 0, 0.168], ["N", "4c", 0, 0.5, 0]], "relaxed_in": "r²SCAN", "starting_structure": "a calculated one from the Alexandria database"}, "ground_state": {"method": "r²SCAN", "program": "dft", "energy_above_hull_meV_per_atom": 30, "magnetic_order": "none"}, "notes_on_the_results": {"notes": ["Without the coupling, the conduction edge at the zone-boundary point k = (0.5, 0.5, 0) has three levels within 353 meV. With it, the second pair of levels there lies 274 meV higher than the first, and the third 690 meV higher. The closest fit to one threefold level has a split-off energy of 493 meV, with the reverse of the coupling's sign in p orbitals. That doesn't count as a value, since they may be unrelated f levels of U.", "Without the coupling, the valence edge isn't a threefold level that lies clear of the other bands, so it gets no split-off energy."]}, "run_times": {"this_property": ["r²SCAN+SOC single point with band energies (7 atoms, 72 k-points, with a search for the band edges over many further k-points): 8 s on 16 vCPUs (Intel Xeon)."]}}